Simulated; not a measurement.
{"film": "Mo2N", "face": "β-Mo₂N(001)", "precursor": "MoI4", "co_reactants": ["NH3"], "about": "A calculated cycle of thermal atomic layer deposition (ALD), in growth on one face of the film itself, so it says nothing of nucleation on another material. Its values are calculated, and use a measurement only where they say so. The precursor and the process may never have been tried, and volatility wasn't calculated. * marks an adsorbed species, (g) a gas and (s) a solid. Formulas show which atoms are joined, and no multiple bonds.", "caveat": "In rev-vdW-DF2's tests of this slab with Cl, CO and an adatom, a finer k-mesh than the energies' moved an energy of adsorption by up to 0.03 eV (1.3%), a wider cell (where the site was the same) by 0.01 eV (0.4%), and more held layers by 0.01 eV (0.6%), where the percentages are of those energies' mean size. In rev-vdW-DF2 3.5% of the bulk crystal's phonon modes are imaginary, down to 125i cm⁻¹, so it may distort, though this slab didn't. By that functional's static energies this ending would take up more N wherever the film is stable, so a lone fragment here binds to a face that would probably be partly covered. Vibrations are taken on a rigid slab, so by the reduced mass the stretch of a bond to one of its N, other than H's, can be a quarter or more too low. The film is taken to be this form of the crystal, though it may grow in another, or be amorphous.", "series": ["Thermal ALD on β-Mo₂N(001) with NH3, in which the metal's precursor changes", "Thermal ALD on β-Mo₂N(001) from MoI4, in which the co-reactant changes", "Thermal ALD from MoI4 and NH3, in which the film or its face changes"], "conditions": "MoI4 at 10 Pa for 2 s, then NH3 at 100 Pa for 10 s, each followed by 5 s in vacuum.", "method": {"slab": "The slab was cut from the crystal at rev-vdW-DF2's lattice (a = 4.244, c = 7.987 Å), and is 10.3 Å thick, with its lowest 67% of atoms held and Mo and N outermost. In rev-vdW-DF2 it had the lowest surface energy of 12 endings with the film's own formula, of 8 low-index faces that aren't polar, each in its smallest cell.", "dft": "Plane-wave PAW DFT in our DFT code. Each adsorbed fragment and each step was calculated alone on a slab about 11 to 14 Å wide. Learned potentials proposed poses and paths, and rev-vdW-DF2 gave the structures and the adsorbates' harmonic vibrations. r²SCAN+rVV10, optB88-vdW and RPBE are single points on those. optB88-vdW is close kin to rev-vdW-DF2, so their agreement shows little. RPBE has no dispersion, and can leave a molecule unbound on those structures, which acts as a false barrier to its landing, so its kinetics means little for bulky precursors.", "network": "The steps were listed by rule: the loss of each ligand, the scissions of small fragments, chosen transfers of H and of ligands, and the ways to volatile products. A step outside that list may be faster. A metal complex or silane that any of our cycles doses is taken only in the pose in which it lands, even where a step makes it on the face. Some have a form that is lower by 0.2 to about 2 eV, so such a step can be far too slow. On a nitride the metal can also take one NH3, or a fragment of it, which may have fewer H as ligands leave. It keeps that while its other ligands leave in one assumed order. The metal and its N then join a nitride as at a kink, bare or with one adsorbed O, or in the further run with one halogen, and nitrides can grow in every run. No N bridges two adsorbed metal atoms, and the slab's own N can be bonded to, but leaves only by way of the solid. An amine or a hydrazine gives the metal N only by breaking on the face. For crowding, species with only N, H and the metal count as a co-reactant's, whichever reactant brought their N.", "rates": "Harmonic transition-state theory, on the adsorbates' own modes less a saddle's lowest, with those under 50 cm⁻¹ raised to that, and ideal gases with their full entropy. There's no tunnelling, and equivalent paths count once. Diffusion and a molecule's landing in its adsorbed state are assumed to have no barrier. An atom joins or leaves a solid, with no barrier, as a bare adatom. On a flat face a lone one usually lies well above the solid, so the last ligand may leave more easily at a real step or island. A metal atom can also do so with one of the face's O, as at a kink, and in a further run with one halogen. Either can give etching, which may or may not be real. Where DFT's layers of a compound film's own elements, or of Al or Zn, gather into islands, atoms also pass straight between those and the solids, which can speed etching as well as growth, though a step's values are a lone adatom's. Other atoms first have to leave theirs.", "simulation": "Our own mean-field rate equations, with 15 sites a nm² and nothing fitted to measurements, ran from the clean face for up to 100 cycles. Residues can go on building up for thousands, so even a growth that isn't marked as still changing may later fall, or stop. By-products never return, one with a metal, Si or B but no C or H leaves no faster than its vapour pressure in that functional allows (where it isn't also a reactant, and the calculated solids and 100 Pa of O2 can make it up; RPBE's is often many powers of ten above the others', and can give false etching), and the face keeps its structure. In a cycle, residues stay on top and block the face, and a solid that their chemical potentials favour is only noted. The precursor was also run by itself, on the steps that all its cycles on this face share, and once more with its metal's carbides, nitrides, oxides and phosphides free to grow and one atomic layer of the film within reach. Any carbon of its own can also become graphite, with no barrier, in a third such run, and in no other. In those three its own O, and its N except on a nitride, are crowded as its other fragments are. No other solid has a surface of its own, so the model can miss the growth of an oxide that ends a real window. The cycles ended sooner only where they repeated exactly, or were very slow to integrate. Any others are marked as still changing if their deposit varied by over 5% plus 0.005 atoms a nm² in the last 30, unless they swing. A swing's mean can depend on the time steps. The metal and each calculated compound of the film's two elements can grow, with no barrier to nucleation or to mixing, though a bare metal atom reaches a compound only through its pure solid, and one atomic layer of the earlier film can react in each cycle, or in the whole of a reactant's run by itself. Many windows rest on that depth. Bare foreign adatoms that are under 1e-20 a site name no solid, unless the face also holds islands of them, or bare carbon chains.", "crowding": "A fragment's binding weakens as in DFT's layers of it, or of one with the same two or more atoms other than H, and steeply beyond the densest, which a small cell can make too sharp for a large ligand. Any other, and NH3, is raised by the layer's spreading pressure times its van der Waals footprint, and if it's volatile by at most its binding. Any attraction in DFT's layers is left out, unless single atoms gather into islands. A gas with a calculated vapour pressure counts as volatile above 1e-4 Pa, a sharp switch that can itself start or stop the growth. Only this cycle's own layers lend their curves, so another cycle on this face may crowd the same fragment differently. A molecule that may lie on top of the layer takes almost no room, so one that evaporates slowly can pile up past a layer. A metal complex's saddle is raised as its reactants are, and any other by the mean of its two sides. There are no hydrogen bonds between unlike species, so NH3 and H2O are hindered too much. In 5678 of our rev-vdW-DF2 calculations of a fragment or a saddle in a layer of another, made after this rule was chosen, the mean rise was 0.52 eV, and 0.80 eV by this rule, whose mean error was 0.50 eV (77% of the rises' mean size). 40% of those layers were of O, CO, Cl or F, and 75% on pure metals. A full layer can jam, since a step's products need their whole size in it, which can give a false lack of growth. Growth can be very sensitive to those sizes: making one residue 7% smaller cut one cycle's a hundredfold, and giving fragments that differ only in H their own sizes, in place of one, moved some onsets by over 200 K, in several functionals alike. The model also assumes that H crowds only H, that bare metal atoms crowd only each other, that a co-reactant's own O, N, halogen, Si, B, Al or Zn species crowd only each other (but for O beside a halide or oxide precursor), and that all the rest crowd each other. In DFT's layers those groups do crowd each other. The assumption stands in for a real layer's defects and for reactions on top of it, so the groups' amounts can add up to more than a real face holds. One further run has a single group."}, "checks_against_measurements": ["This model missed our pass mark against published processes (70% of each outcome right, and temperatures within 50 K, better than guessing their median and 75% in order). So did an earlier version, whose cases guided its changes. It ran at its own doses, on flat faces, and is fitted to no case, but wasn't built blind to any. Growth counted, self-limited or not, at any temperature that the paper tried, unless one foreign solid stayed favoured. The figures are rev-vdW-DF2's. Its new cases are too few for a pass. Of 6 processes that grew the metal, it grew it in 3, but all of those are just old cases with one more dose. In 6 that grew an oxide or a nitride, it grew no metal, but nothing else either. For 7 precursors, its temperatures of decomposition were a mean 219 K from the published ones (42% of the absolute temperature; +162 K with its sign), or 120 K (23%; +40 K) if their carbon can become graphite, against 85 K for guessing their median. Many of the published ones are only upper bounds, and one is disputed. On the old cases, which are no test of the changes, it grew the metal in 19 of the 24 that did (RPBE in 4, and rev-vdW-DF2 in 2 if every adsorbate crowds every other), and wrongly in 3 of the 11 that didn't. It was off by 78 K (16%; +58 K) in 18 lowest reported temperatures of growth, against 47 K for guessing, and by 267 K (50%; +255 K) in 8 of decomposition, or 126 K (24%; +37 K) with graphite, against 86 K. Temperatures outside 50 to 650 °C count as those ends, and without graphite 9 of the 15 precursors didn't decompose below 650 °C. Most of the processes that grew the metal burn the ligands of Ru, Rh or Ir, and none confirms the model's growth from a chloride, or of a silicide or an aluminide.", "The model also missed our pass mark on published processes for Co, Cu, Ni, Pt, W and four nitrides, with no silicide or aluminide among them. They were listed beforehand, but the model was then changed after runs on closely related cycles, and a few weren't calculated. In rev-vdW-DF2 it grew the metal in 13 of 15 that did (7 if every adsorbate crowds every other, and 4 in RPBE), though two of those were only a Cu precursor's own decomposition. The count stayed at 13 until more of nitrogen's steps were added, which made it 14, but that came after these results had been seen, so the gain is no test. It grew the metal in just 2 of 12 more that had been set aside as poorer tests. It grew a conducting nitride in 2 of 10 that did, and only from 450 °C. Of 28 that gave an oxide, another nitride or nothing, it wrongly grew the conductor in 11 (4 with that crowding), and nothing in 14. With O₂ or O₃ as the only co-reactant, all 12 processes of Co, Cu, Ni and W really gave oxides, but it gave the metal in 7. It was off by a mean 122 K (23% of the absolute temperature; +89 K with its sign) in 11 lowest reported temperatures of growth, most of all on the nitrides, against 79 K for guessing their median. In 11 temperatures of decomposition, many only bounds and none on Cu or Ni, it was off by 264 K (51%; +264 K), or 135 K (26%; +84 K) with graphite, against 66 K. Those figures count as 650 °C the 2 that didn't grow below that, and the 7 that didn't decompose (1 with graphite).", "Against the tabulated enthalpies of 26 whole reactions of 12 precursors (halides, carbonyls and RuO₄), for each molecule of precursor, the mean absolute error was 1.57 eV (47% of the mean size) in rev-vdW-DF2, 1.59 (47%) in r²SCAN+rVV10, 1.94 (57%) in optB88-vdW and 1.76 (52%) in RPBE. Every one was too far uphill in every method, so the methods' spread doesn't show this error. VASP repeated three of them in all but RPBE, and was a further 0.05 to 0.36 eV uphill (2% to 13% of the error). In rev-vdW-DF2, 93 differences between them of over 0.3 eV (5.1 on average) were 15% off, and 95% had the right sign. So rev-vdW-DF2 missed our pass mark (0.5 eV and 15%). For 3 that burn two precursors' ligands, the mean absolute error was 5.53 eV (8.9% of the mean size) in rev-vdW-DF2, 4.46 (7.1%) in r²SCAN+rVV10, 5.67 (9.1%) in optB88-vdW and 4.88 (7.8%) in RPBE. So rev-vdW-DF2 missed our pass mark (the same).", "Against 15 barriers of small molecules on Ru, Rh, Ir and NiAl, derived from measurements (three are those of functionals that match molecular beams, one of them RPBE), the mean absolute error was 0.41 eV (46% of the mean size) in rev-vdW-DF2, 0.50 (55%) in r²SCAN+rVV10, 0.35 (39%) in optB88-vdW and 0.16 (18%) in RPBE. On average rev-vdW-DF2 put the 7 from the gas 0.56 eV (77%) too low, the 5 splittings on the surface 0.29 eV (31%) too low and the 3 recombinations 0.28 eV (22%) too high. In rev-vdW-DF2, 29 differences between them of over 0.2 eV (0.87 on average) were 58% off, and 86% had the right sign. So rev-vdW-DF2 missed our pass mark (0.2 eV and 25%, with differences under 50% off and 85% right in sign). RPBE met it. Trends between faces are barely tested. No measured case had a halogen, a precursor or a large ligand, or was on Mo or a silicide.", "Against 9 binding energies of H, O and small molecules on Ru, Rh and Ir, derived from measurements, the mean absolute error was 0.33 eV (29% of the mean size) in rev-vdW-DF2, 0.49 (43%) in r²SCAN+rVV10, 0.33 (29%) in optB88-vdW and 0.29 (25%) in RPBE. In rev-vdW-DF2, all of them were too strong. RPBE's error is mostly that of NH₃ and two alkanes, which it binds too weakly or not at all. In rev-vdW-DF2, 7 differences between them of over 0.2 eV (0.61 on average) were 25% off, and 100% had the right sign. So rev-vdW-DF2 missed our pass mark (0.2 eV and 25%, with differences under 50% off and 85% right in sign). Trends between faces are barely tested. No measured case had a halogen, a precursor or a large ligand, or was on Mo or a compound."], "this_network": {"fragments": 51, "steps": {"with a saddle": 70, "with no saddle on their lowest proposed path": 7, "with an estimated top": 24, "dropped, since a fragment of theirs falls apart by itself": 2, "left out for want of a value": 9}, "layers": 7, "left_out_such_as": ["Mo(NH2)I4* + H* → Mo(NH2)I3* + HI*", "Mo(NH)I4* → Mo(HI)NI3*", "Mo(NH)I4* → MoI4* + NH*", "Mo(NH)I4* + H* → Mo(NH)I3* + HI*", "Mo(NH2)I3* → Mo(HI)(NH)I2*", "Mo(NH2)I3* + H* → Mo(NH2)I2* + HI*"]}, "how_steps_are_given": "Each functional's list is the reaction energy and the barrier (electronic, in eV), and log10 of the rate constant per second at 200, 300 and 400 °C. All are for the bare face, and count from reactants that lie apart, so crowding changes them. A rate is the constant times each reactant's coverage, and a landing's is for one site at its dose's pressure. The bonds and the prefactor are rev-vdW-DF2's, and the prefactor goes with the electronic barrier at 300 °C. The lists of fastest steps rank only scissions, chosen transfers and desorption, and not additions or most other reverse steps, which may be faster.", "cycle": {"simulation": "rev-vdW-DF2's at 325 °C", "outcome": "growth, off the film's composition; the deposit rises steeply with a longer dose of MoI4, to several layers", "its last cycle's balance for each Mo atom, to two figures, without traces but with side reactions, which an endless supply of gas can make huge": "MoI4(g) + NH3(g) → MoN(s) + 1.5 H2(g) + 2 I2(g)", "doubt": "For its gases to leave at 325 °C, the model's crowding has to weaken their binding: I2's by at least 3.4 eV. On a real face they may stay, or react in another way.", "route": "One closed route along that cycle's net flows, for one unit of MoN. Others run beside it, so its net reaction needn't be the balance.", "net": {"reaction": "MoI4(g) + NH3(g) → MoN(s) + 3/2 H2(g) + 2 I2(g)", "electronic energy, and free energy at 200, 300 and 400 °C with each gas at 1 bar, in eV": {"rev-vdW-DF2": [0.68, -0.24, -0.36, -0.48], "r²SCAN+rVV10": [1.37, 0.45, 0.33, 0.21], "optB88-vdW": [0.81, -0.11, -0.23, -0.35], "RPBE": [1.64, 0.72, 0.6, 0.48]}, "agreement": "The functionals disagree on the sign at 300 °C, where they differ by up to 0.96 eV, or 253% of its mean size."}, "doses": [{"dose": "MoI4", "sum": "MoI4(g) + 1/2 N* → 1/2 Mo2N(s) + 2 I2(g)", "steps": [{"step": "MoI4(g) → MoI2* + 2 I*", "note": "No minimum was found for MoI4*, whose pieces stand for it.", "rev-vdW-DF2": [-7.53, 0.0, 3.5, 3.5, 3.4], "r²SCAN+rVV10": [-7.86, 0.0, 3.5, 3.5, 3.4], "optB88-vdW": [-7.4, 0.0, 3.5, 3.5, 3.4], "RPBE": [-4.87, 0.0, 3.5, 3.5, 3.4]}, {"step": "MoI2* + I* → MoI3*", "rev-vdW-DF2": [0.95, 1.39, -2.4, 0.2, 2.0], "r²SCAN+rVV10": [0.99, 1.19, -0.3, 1.9, 3.5], "optB88-vdW": [0.93, 1.25, -0.9, 1.4, 3.0], "RPBE": [0.99, 1.12, 0.4, 2.5, 4.0], "bonds_at_the_saddle": "Mo–I 2.79 Å", "log10_prefactor": 12.4}, {"step": "MoI3* + N* → MoNI3*", "note": "Its top isn't a converged saddle, but is held where a learned potential's was.", "rev-vdW-DF2": [-0.56, 0.52, 6.7, 7.7, 8.3], "r²SCAN+rVV10": [-0.62, 0.47, 7.2, 8.1, 8.7], "optB88-vdW": [-0.58, 0.51, 6.8, 7.7, 8.4], "RPBE": [-0.56, 0.56, 6.3, 7.4, 8.1], "log10_prefactor": 12.2}, {"step": "MoNI3* → MoNI2* + I*", "rev-vdW-DF2": [-0.45, 0.04, 11.9, 12.0, 12.0], "r²SCAN+rVV10": [-0.48, 0.04, 11.9, 12.0, 12.0], "optB88-vdW": [-0.4, 0.04, 11.9, 12.0, 12.0], "RPBE": [-0.42, 0.05, 11.7, 11.9, 11.9], "bonds_at_the_saddle": "Mo–I 3.31 Å", "log10_prefactor": 12.3}, {"step": "MoNI2* → MoNI* + I*", "rev-vdW-DF2": [-0.56, 0.01, 12.2, 12.2, 12.2], "r²SCAN+rVV10": [-0.55, 0.02, 12.1, 12.1, 12.1], "optB88-vdW": [-0.53, 0.01, 12.1, 12.1, 12.2], "RPBE": [-0.76, 0.03, 11.9, 12.0, 12.0], "bonds_at_the_saddle": "Mo–I 3.30 Å", "log10_prefactor": 12.3}, {"step": "MoNI* → MoN* + I*", "rev-vdW-DF2": [0.11, 0.22, 10.1, 10.5, 10.8], "r²SCAN+rVV10": [0.21, 0.27, 9.5, 10.0, 10.4], "optB88-vdW": [0.13, 0.23, 10.0, 10.4, 10.7], "RPBE": [0.45, 0.45, 8.3, 9.2, 9.9], "bonds_at_the_saddle": "Mo–I 3.54 Å", "log10_prefactor": 12.4}, {"step": "MoN* → MoN(s), as at a kink, with no saddle by assumption", "reaction_energy_eV": {"rev-vdW-DF2": -1.64, "r²SCAN+rVV10": -1.71, "optB88-vdW": -1.57, "RPBE": -1.44}}, {"step": "2 MoN(s) → Mo2N(s) + N*", "times": "1/2", "reaction_energy_eV": {"rev-vdW-DF2": -0.16, "r²SCAN+rVV10": -0.08, "optB88-vdW": -0.11, "RPBE": -0.35}}, {"step": "2 I* → I2(g)", "times": "2", "note": "No minimum was found for I2*, whose pieces stand for it.", "rev-vdW-DF2": [5.41, 5.41, -41.5, -31.6, -24.7], "r²SCAN+rVV10": [5.85, 5.85, -46.2, -35.5, -28.0], "optB88-vdW": [5.37, 5.37, -41.1, -31.3, -24.4], "RPBE": [4.12, 4.12, -27.8, -20.3, -15.1], "log10_prefactor": 15.9}]}, {"dose": "NH3", "sum": "1/2 Mo2N(s) + NH3(g) → MoN(s) + 3/2 H2(g) + 1/2 N*", "steps": [{"step": "NH3(g) → NH3*", "rev-vdW-DF2": [-1.28, 0.0, 5.3, 5.2, 5.2], "r²SCAN+rVV10": [-1.35, 0.0, 5.3, 5.2, 5.2], "optB88-vdW": [-1.3, 0.0, 5.3, 5.2, 5.2], "RPBE": [-0.73, 0.0, 5.3, 5.2, 5.2]}, {"step": "NH3* → NH2* + H*", "times": "2", "rev-vdW-DF2": [-0.25, 1.12, 2.8, 4.5, 5.7], "r²SCAN+rVV10": [-0.26, 1.17, 2.3, 4.1, 5.3], "optB88-vdW": [-0.2, 1.15, 2.4, 4.2, 5.4], "RPBE": [-0.05, 1.24, 1.5, 3.4, 4.8], "bonds_at_the_saddle": "N–H 1.48 Å", "log10_prefactor": 14.3}, {"step": "2 NH2* → NH3* + NH*", "rev-vdW-DF2": [-0.03, 0.71, 6.8, 7.9, 8.6], "r²SCAN+rVV10": [0.11, 0.73, 6.6, 7.7, 8.5], "optB88-vdW": [-0.01, 0.72, 6.6, 7.8, 8.5], "RPBE": [-0.04, 0.65, 7.3, 8.3, 9.0], "bonds_at_the_saddle": "N–H 1.39 Å, N–H 1.22 Å", "log10_prefactor": 14.1}, {"step": "NH* → H* + N*", "rev-vdW-DF2": [-0.07, 1.09, 2.9, 4.7, 6.0], "r²SCAN+rVV10": [-0.04, 1.09, 2.9, 4.7, 5.9], "optB88-vdW": [-0.01, 1.12, 2.5, 4.4, 5.7], "RPBE": [0.01, 1.11, 2.6, 4.5, 5.8], "bonds_at_the_saddle": "N–H 1.45 Å", "log10_prefactor": 14.3}, {"step": "Mo2N(s) + N* → 2 MoN(s)", "times": "1/2", "reaction_energy_eV": {"rev-vdW-DF2": 0.16, "r²SCAN+rVV10": 0.08, "optB88-vdW": 0.11, "RPBE": 0.35}}, {"step": "2 H* → H2*", "times": "3/2", "rev-vdW-DF2": [0.37, 0.56, 6.6, 7.8, 8.6], "r²SCAN+rVV10": [0.29, 0.45, 7.8, 8.8, 9.4], "optB88-vdW": [0.26, 0.44, 7.8, 8.8, 9.4], "RPBE": [0.26, 0.42, 8.0, 8.9, 9.6], "bonds_at_the_saddle": "H–H 1.35 Å", "log10_prefactor": 12.7}, {"step": "H2* → H2(g)", "times": "3/2", "rev-vdW-DF2": [0.58, 0.58, 9.6, 10.5, 11.2], "r²SCAN+rVV10": [0.69, 0.69, 8.4, 9.5, 10.3], "optB88-vdW": [0.55, 0.55, 9.9, 10.7, 11.3], "RPBE": [0.33, 0.33, 12.3, 12.7, 13.0], "log10_prefactor": 15.6}]}]}, "competing_reactions": {"fastest_steps_of_each_reactant_and_ligand": {"NH3*": [{"step": "NH3* + NH* → 2 NH2*", "rev-vdW-DF2": [0.03, 0.74, 5.2, 6.3, 7.1], "r²SCAN+rVV10": [-0.11, 0.61, 6.5, 7.4, 8.0], "optB88-vdW": [0.01, 0.73, 5.3, 6.4, 7.2], "RPBE": [0.04, 0.69, 5.6, 6.7, 7.4], "bonds_at_the_saddle": "N–H 1.39 Å, N–H 1.22 Å", "log10_prefactor": 12.8}, {"step": "NH3* + N* → NH2* + NH*", "rev-vdW-DF2": [-0.19, 0.85, 4.3, 5.6, 6.5], "r²SCAN+rVV10": [-0.21, 0.8, 4.8, 6.0, 6.9], "optB88-vdW": [-0.2, 0.87, 4.0, 5.3, 6.3], "RPBE": [-0.06, 0.88, 3.9, 5.3, 6.2], "bonds_at_the_saddle": "N–H 1.20 Å, N–H 1.45 Å", "log10_prefactor": 13.0}, {"step": "NH3* → NH3(g)", "rev-vdW-DF2": [1.28, 1.28, 2.6, 4.8, 6.3], "r²SCAN+rVV10": [1.35, 1.35, 1.9, 4.2, 5.7], "optB88-vdW": [1.3, 1.3, 2.5, 4.7, 6.2], "RPBE": [0.73, 0.73, 8.5, 9.7, 10.4], "log10_prefactor": 16.1}, {"step": "NH3* → NH2* + H*", "values": "as above"}]}, "the_precursor_alone": {"about": "One dose and purge of the precursor on the clean face at 400 °C, in rev-vdW-DF2's simulation.", "gases_given_off_less_taken_up_per_nm2": {"I2(g)": 22, "MoI4(g)": -12, "I(g)": 0.21, "MoI3(g)": 0.048}, "left_on_each_nm2": {"I*": 5.6, "N*": 5.0}, "doubt": "For its gases to leave at 400 °C, the model's crowding has to weaken their binding: I2's by at least 3.2 eV and I's by at least 1.8 eV. On a real face they may stay, or react in another way.", "one_of_its_routes": "MoI4(g) → Mo(s) + 2 I2(g)", "steps": [{"step": "MoI4(g) → MoI2* + 2 I*", "values": "as above"}, {"step": "MoI2* → MoI* + I*", "rev-vdW-DF2": [-0.14, 0.07, 11.7, 11.9, 12.0], "r²SCAN+rVV10": [-0.05, 0.11, 11.3, 11.5, 11.6], "optB88-vdW": [-0.09, 0.1, 11.4, 11.6, 11.7], "RPBE": [0.07, 0.22, 10.1, 10.5, 10.8], "bonds_at_the_saddle": "Mo–I 3.19 Å", "log10_prefactor": 12.5}, {"step": "MoI* → Mo* + I*", "rev-vdW-DF2": [-0.14, 0.15, 11.0, 11.3, 11.5], "r²SCAN+rVV10": [0.02, 0.17, 10.8, 11.1, 11.3], "optB88-vdW": [-0.1, 0.14, 11.1, 11.4, 11.5], "RPBE": [-0.03, 0.1, 11.5, 11.7, 11.8], "bonds_at_the_saddle": "Mo–I 3.20 Å", "log10_prefactor": 12.6}, {"step": "2 I* → I2(g)", "times": "2", "values": "as above"}, {"step": "Mo* → Mo(s)", "reaction_energy_eV": {"rev-vdW-DF2": -2.04, "r²SCAN+rVV10": -2.27, "optB88-vdW": -1.96, "RPBE": -2.14}}]}, "by_thermodynamics": {"about": "Each reactant's most favourable overall reaction by itself or with the film, whatever its rate, among the calculated solids and this network's gases, by rev-vdW-DF2's free energy at 300 °C.", "MoI4": {"reaction": "Mo2N(s) + MoI4(g) → 2 MoI2(s) + MoN(s)", "electronic energy, and free energy at 200, 300 and 400 °C with each gas at 1 bar, in eV": {"rev-vdW-DF2": [-2.75, -1.49, -1.24, -0.99], "r²SCAN+rVV10": [-2.75, -1.49, -1.24, -1.0], "optB88-vdW": [-2.88, -1.62, -1.37, -1.12], "RPBE": [-1.06, 0.2, 0.45, 0.7]}, "agreement": "The functionals disagree on the sign at 300 °C, where they differ by up to 1.82 eV, or 169% of its mean size."}, "NH3": {"reaction": "Mo2N(s) + NH3(g) → 2 MoN(s) + 3/2 H2(g)", "electronic energy, and free energy at 200, 300 and 400 °C with each gas at 1 bar, in eV": {"rev-vdW-DF2": [-0.3, -0.66, -0.67, -0.69], "r²SCAN+rVV10": [-0.24, -0.6, -0.61, -0.63], "optB88-vdW": [-0.39, -0.75, -0.76, -0.78], "RPBE": [0.36, 0.0, -0.01, -0.03]}, "agreement": "The functionals agree on the sign at 300 °C, where they differ by up to 0.75 eV, or 146% of its mean size."}}, "decomposition_in_the_gas": {"method": "Single points in Gaussian bases in our DFT code, on PBE0-D3(BJ) structures, for the single steps that a search with the learned potential OrbMol-v2 found likeliest. Saddles have transition-state theory's rates, and bonds that break without one a ceiling, from rejoining at every collision. The rates are for 10 Pa of the vapour in 100 Pa of N2, and are forward ones alone, so less is lost where the products rejoin. Surfaces, chains and routes of several steps aren't counted, and can be far faster. Against 5 measured rates of silanes' and aluminium alkyls' eliminations at high pressure, the rates were off by a mean factor of 18.1 in ωB97M-V, 19.8 in PBE0-D3(BJ) and 86.0 in r²SCAN-D4. As free-energy barriers, in ωB97M-V, 8 differences between them of over 0.2 eV (0.68 on average) were 29% off, and 100% had the right sign. So ωB97M-V missed our pass mark (tenfold, with differences under 50% off and 85% right in sign). No transition metal's rate was checked, nor the slowing at low pressure. These rates aren't in the simulation.", "MoI4": {"fastest_at_400_°C": "MoI4 → MoI3 + I", "doubts": ["Some of these results are doubtful; see the notes after them."], "log10 of a ceiling on the calculated channels' forward rate per second at 200, 300 and 400 °C": {"ωB97M-V": [-5.8, -2.7, -0.6], "PBE0-D3(BJ)": [-8.7, -5.0, -2.5], "r²SCAN-D4": [-10.2, -6.2, -3.5], "ωB97M(2)": [-9.8, -5.8, -3.2], "CCSD(T)": [-8.4, -4.8, -2.3]}, "notes_on_the_results": {"doubts": ["ωB97M-V's energy of MoI4 → MoI3 + I is 27 kJ/mol below CCSD(T)'s 251 (both electronic), so the main value is unsure."]}}, "NH3": {"fastest_at_400_°C": "NH3 → NH2 + H", "log10 of a ceiling on the calculated channels' forward rate per second at 200, 300 and 400 °C": {"ωB97M-V": [-38.2, -29.6, -23.6], "PBE0-D3(BJ)": [-36.8, -28.6, -22.7], "r²SCAN-D4": [-36.3, -28.1, -22.3], "ωB97M(2)": [-38.4, -29.8, -23.8], "CCSD(T)": [-37.9, -29.4, -23.5]}}}}, "simulated_growth": {"about": "Simulated every 25 °C. Growth is the metal's atoms a nm² in the last cycle, and counts from 0.15. It's unlimited, as in chemical vapour deposition, if it's over 30 or if a dose of the precursor by itself still deposits over a quarter as much after 200 to 1,900 s of it, on the shared steps, which lack any traps or routes that this cycle's add. That deposit may then still be changing, by tenfold or more. What one reactant deposits otherwise is named at about that share, and etching is a net loss of the metal. Such rates assume an endless supply of gas. Self-limited growth needn't be saturated, since the cycle may clear the residues that stop a reactant by itself. A window is where growth is self-limited, the metal's share of the deposit is within 9 at.% of the film's, the precursor doesn't go on depositing with its residues, and no foreign solid is named. One is named only if it's favoured at the end of every dose (in unlimited growth, of the precursor's), among the elements and the incomplete set of compounds, nearly all binary, that were calculated. The face also has to hold over one atom a nm² of each of its foreign elements, even if only in whole ligands, so a solid may be favoured within a window too. Of several, the one that gains most for each of its atoms is named, though another may be more stable. Wherever growth passed those tests as self-limited, up to five cycles were also run with the precursor's dose 100 times as long, and likewise with that of any co-reactant with Al or Zn. The precursor's part of a deposit is its metal, and that co-reactant's is all the rest. Unless that part was then under 4.5 atoms a nm², or under 7.5 times the usual growth, whole runs followed with the dose 10 and 100 times as long, and one that swings gives its mean. A rise from one length to the next is steep if each usual dose's length adds over 0.15 atoms a nm², and over a quarter of the usual growth. Growth doesn't count as self-limited where that part passes 45 atoms a nm² (80 for the precursor on a metal, with a co-reactant of Si or B, or with one of Al or Zn where the precursor alone deposits under 0.15) with or after a steep rise, even if it then levels off. Where the hundredfold dose gave under 45, but over 13.5 and over 22.5 times the usual growth, a dose 1,000 times as long was run too, which counts only if its own rise is steep. All those runs start from the clean face, which a longer dose can poison sooner, so a rise can be missed. The amounts are given up to 400 °C, and not for the further runs. All four functionals put every checked deposition from a halide, a carbonyl or RuO4 too far uphill, by about half of its enthalpy's mean size, so a lack of growth, or etching, may be false even where they agree.", "doubt": "On a nitride the model has only some of the states through which a real cycle may run, and the metal has to lose its halogens and organic ligands before it joins the film. That can decide the outcome, so a lack of growth may be false. In rev-vdW-DF2 a deposit of another composition grows at 250 to 650 °C, which doesn't count as the film. At 250 °C the solids gain 1.0 N for each Mo. Any metal from the precursor by itself grows at this compound face's rates, though it would soon cover the face, so such growth may be false. MoI3 leaves as fast as its vapour pressure in the model allows at 400 to 450 °C in rev-vdW-DF2; 425 to 550 °C in r²SCAN+rVV10; 425 to 475 °C in optB88-vdW. That rate is an upper bound, and the pressure can be several powers of ten off, so any etching, onset or end of growth there is unsure. In rev-vdW-DF2 MoI4's dose is over 10,000 times its vapour pressure at 50 to 75 °C, so it would probably just condense there. The model doesn't let it, so any growth there may be false. In rev-vdW-DF2 at 350 to 400 °C a dose converts or removes nearly all of the main solid in the one layer within reach, so with a deeper reach it might go on. Near or below the simulated amounts of N*, DFT's layers rebuild the face or react, so their saturation is unsure, and a real face may go on reacting.", "rev-vdW-DF2": {"outcomes": {"50 to 225 °C": "no growth of Mo2N", "250 °C": "self-limited growth, off the film's composition", "275 to 325 °C": "growth, off the film's composition; the deposit rises steeply with a longer dose of MoI4, to several layers", "350 to 375 °C": "growth, off the film's composition; a dose converts or removes nearly all of the main solid within reach, so the amounts may depend on that assumed depth; the deposit rises steeply with a longer dose of MoI4, to several layers", "400 to 650 °C": "unlimited growth, off the film's composition; a dose converts or removes nearly all of the main solid within reach, so the amounts may depend on that assumed depth"}, "°C": [100, 150, 200, 250, 300, 350, 400], "Mo in a cycle": [0, 0, 0.027, 0.38, 2.4, 12, 35], "N in a cycle": [0, 0, 0.027, 0.38, 2.4, 12, 35], "Mo from the precursor alone": [0, 0, 0, 0.02, 0.23, 1.9, 11], "atoms a nm² in a cycle with longer doses of MoI4": {"250 °C": {"times as long": [1, 10, 100, 1000], "Mo": [0.38, 2.9, 17, 120], "N": [0.38, 2.9, 17, 120]}, "275 °C": {"times as long": [1, 10, 100, 1000], "Mo": [0.97, 8.1, 41, 370], "N": [0.97, 8.1, 41, 370]}, "300 °C": {"times as long": [1, 10, 100], "Mo": [2.4, 15, 110], "N": [2.4, 15, 110]}, "325 °C": {"times as long": [1, 10, 100], "Mo": [5.6, 32, 260], "N": [5.6, 32, 260]}, "350 °C": {"times as long": [1, 10, 100], "Mo": [12, 67, 620], "N": [12, 67, 620]}, "375 °C": {"times as long": [1, 10, 100], "Mo": [20, 140, 1300], "N": [20, 140, 1300]}}, "still_changing_in_the_last_cycle": "50 °C", "at_225_°C_where_the_cycles_give_no_growth": {"left_on_each_nm2": {"N*": 6.7, "I*": 4.9, "MoNI3*": 0.25}, "most_limiting_step": "2 I* → I2(g), in the dose and purge of MoI4. Its barrier on the bare face is 5.41 eV. Made ten times faster both ways, it raises the growth a few cycles later from 0.12 to 0.47, the most of 10 tried that pile up no residue. Over the last 20 of 200 more cycles the mean growth is 0.47 with that haste, and 0.12 without."}}, "r²SCAN+rVV10": {"outcomes": {"50 °C": "no growth of Mo2N, with solid MoI2 favoured", "75 to 275 °C": "no growth of Mo2N", "300 to 350 °C": "self-limited growth, off the film's composition", "375 to 450 °C": "growth, off the film's composition; the deposit rises steeply with a longer dose of MoI4, to several layers", "475 °C": "growth, off the film's composition; a dose converts or removes nearly all of the main solid within reach, so the amounts may depend on that assumed depth; the deposit rises steeply with a longer dose of MoI4, to several layers", "500 to 650 °C": "unlimited growth, off the film's composition; a dose converts or removes nearly all of the main solid within reach, so the amounts may depend on that assumed depth"}, "°C": [100, 150, 200, 250, 300, 350, 400], "Mo in a cycle": [0, 0, 0, 0.024, 0.22, 1.3, 5.8], "N in a cycle": [0, 0, 0, 0.024, 0.22, 1.3, 5.8], "Mo from the precursor alone": [0, 0, 0, 0, 0, 0.022, 0.18], "atoms a nm² in a cycle with longer doses of MoI4": {"325 °C": {"times as long": [1, 10, 100], "Mo": [0.53, 3.2, 10], "N": [0.53, 3.2, 10]}, "350 °C": {"times as long": [1, 10, 100], "Mo": [1.3, 5.6, 24], "N": [1.3, 5.6, 24]}, "375 °C": {"times as long": [1, 10, 100], "Mo": [3.1, 11, 55], "N": [3.1, 11, 55]}, "400 °C": {"times as long": [1, 10, 100], "Mo": [5.8, 20, 120], "N": [5.8, 20, 120]}}, "still_changing_in_the_last_cycle": "75 °C", "at_275_°C_where_the_cycles_give_no_growth": {"left_on_each_nm2": {"N*": 11, "I*": 5.4, "MoNI3*": 0.054}, "most_limiting_step": "2 I* → I2(g), in the dose and purge of MoI4. Its barrier on the bare face is 5.85 eV. Made ten times faster both ways, it raises the growth a few cycles later from 0.08 to 0.34, the most of 11 tried that pile up no residue. Over the last 20 of 200 more cycles the mean growth is 0.34 with that haste, and 0.08 without."}}, "optB88-vdW": {"outcomes": {"50 °C": "no growth of Mo2N, with solid MoI2 favoured", "75 to 200 °C": "no growth of Mo2N", "225 to 275 °C": "self-limited growth, off the film's composition", "300 to 350 °C": "growth, off the film's composition; the deposit rises steeply with a longer dose of MoI4, to several layers", "375 to 400 °C": "growth, off the film's composition; a dose converts or removes nearly all of the main solid within reach, so the amounts may depend on that assumed depth; the deposit rises steeply with a longer dose of MoI4, to several layers", "425 to 650 °C": "unlimited growth, off the film's composition; a dose converts or removes nearly all of the main solid within reach, so the amounts may depend on that assumed depth"}, "°C": [100, 150, 200, 250, 300, 350, 400], "Mo in a cycle": [0, 0, 0.051, 0.52, 3.6, 11, 29], "N in a cycle": [0, 0, 0.051, 0.52, 3.6, 11, 29], "Mo from the precursor alone": [0, 0, 0, 0.011, 0.14, 1.1, 6.9], "atoms a nm² in a cycle with longer doses of MoI4": {"225 °C": {"times as long": [1, 10, 100], "Mo": [0.18, 1.5, 4.5], "N": [0.18, 1.5, 4.5]}, "250 °C": {"times as long": [1, 10, 100], "Mo": [0.52, 2.9, 13], "N": [0.52, 2.9, 13]}, "275 °C": {"times as long": [1, 10, 100], "Mo": [1.4, 6.3, 28], "N": [1.4, 6.3, 28]}, "300 °C": {"times as long": [1, 10, 100], "Mo": [3.6, 15, 66], "N": [3.6, 15, 66]}, "325 °C": {"times as long": [1, 10, 100], "Mo": [6.8, 27, 160], "N": [6.8, 27, 160]}, "350 °C": {"times as long": [1, 10, 100], "Mo": [11, 48, 380], "N": [11, 48, 380]}, "375 °C": {"times as long": [1, 10, 100], "Mo": [20, 94, 840], "N": [20, 94, 840]}, "400 °C": {"times as long": [1, 10, 100], "Mo": [29, 180, 1800], "N": [29, 180, 1800]}}, "at_200_°C_where_the_cycles_give_no_growth": {"left_on_each_nm2": {"N*": 11, "I*": 5.3, "MoNI3*": 0.088}, "most_limiting_step": "2 I* → I2(g), in the dose and purge of MoI4. Its barrier on the bare face is 5.37 eV. Made ten times faster both ways, it raises the growth a few cycles later from 0.051 to 0.21, the most of 9 tried that pile up no residue. Over the last 20 of 200 more cycles the mean growth is 0.21 with that haste, and 0.051 without."}}, "RPBE": {"outcomes": {"50 to 275 °C": "no growth of Mo2N", "300 to 650 °C": "unlimited growth, off the film's composition"}, "°C": [100, 150, 200, 250, 300, 350, 400], "Mo in a cycle": [0, 0, 0, 0.027, 0.33, 2.9, 18], "N in a cycle": [0, 0, 0, 0, 0.018, 0.071, 0.22], "Mo from the precursor alone": [0, 0, 0, 0, 0.12, 1.8, 15], "at_275_°C_where_the_cycles_give_no_growth": {"left_on_each_nm2": {"N*": 5.7, "I*": 5.6}, "most_limiting_step": "2 I* → I2(g), in the dose and purge of MoI4. Its barrier on the bare face is 4.12 eV. Made ten times faster both ways, it raises the growth a few cycles later from 0.1 to 0.86, the most of 15 tried that pile up no residue. Over the last 20 of 200 more cycles the mean growth is 0.74 with that haste, and 0.1 without."}}, "rev-vdW-DF2, if every adsorbate crowds every other": {"50 to 275 °C": "no growth of Mo2N", "300 to 650 °C": "unlimited growth, off the film's composition"}, "rev-vdW-DF2, if a metal atom can join or leave the film with one halogen, as at a kink": {"50 to 225 °C": "no growth of Mo2N", "250 °C": "self-limited growth, off the film's composition", "275 to 300 °C": "growth, off the film's composition; the deposit rises steeply with a longer dose of MoI4, to several layers", "325 °C": "unlimited growth, off the film's composition", "350 to 525 °C": "unlimited growth, off the film's composition; a dose converts or removes nearly all of the main solid within reach, so the amounts may depend on that assumed depth", "550 to 650 °C": "unlimited growth, off the film's composition"}}, "one_simulated_cycle": {"about": "Cycle 4 of rev-vdW-DF2's simulation at 325 °C, on each nm². Only the largest amounts are given.", "doses": [{"dose": "MoI4", "gases_given_off_less_taken_up": {"I2(g)": 11, "MoI4(g)": -5.6, "I(g)": 0.014}, "left_after_its_purge": {"N*": 5.6, "I*": 5.6}, "change_in_solids": {"Mo2N(s)": 4.1, "MoN(s)": -2.6, "Mo(s)": 0.044}}, {"dose": "NH3", "gases_given_off_less_taken_up": {"H2(g)": 8.4, "NH3(g)": -5.6}, "left_after_its_purge": {"N*": 7.1, "I*": 5.6}, "change_in_solids": {"MoN(s)": 8.2, "Mo2N(s)": -4.1, "Mo(s)": -0.044}}]}, "simulated_window_up_to_400_°C": {"rev-vdW-DF2": "none", "r²SCAN+rVV10": "none", "optB88-vdW": "none", "RPBE": "none", "agreement": "No functional has one.", "rev-vdW-DF2, if every adsorbate crowds every other": "none", "rev-vdW-DF2, if the steps whose tops weren't found have no barrier": "none", "rev-vdW-DF2, if a metal atom can join or leave the film with one halogen, as at a kink": "none", "self-limited growth, without the window's other conditions": {"rev-vdW-DF2": "250 °C", "r²SCAN+rVV10": "300 to 350 °C", "optB88-vdW": "225 to 275 °C", "RPBE": "none"}}}